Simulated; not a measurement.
{"material": "amorphous SiO₂", "defect": "interstitial Na", "method": "These results are calculated by density functional theory, in the hybrid HSE06 unless a key names another functional. The film is modelled by 6 periodic cells, with no surface, which were chosen from 12 for a low energy, a wide gap and few dangling bonds. First the learned potential PET-MAD-S 1.6 quenched them from the melt at about 80 K/ps, with springs to keep hot anions from pairing. r²SCAN then aged each by keeping whichever of over 100 local disturbances lowered it, and r²SCAN+rVV10 relaxed it to zero stress. Plain r²SCAN then relaxed its atoms once more. Each site is a random hollow of a cell. The film only relaxes about the defect, and isn't melted or annealed with it, so an impurity that was there during growth may be bonded otherwise. The search can move the defect by a bond or more, and to another place at each charge. Our plane-wave PAW DFT code relaxed each charge at fixed volume and spin, first in r²SCAN (500 eV) from distorted starts and from the neighbouring charges' structures, and then in HSE06 (450 eV) from the best of those, at the k-point (¼, ¼, ¼), with Γ too for the band edges. Spin–orbit coupling and zero-point motion are left out. Charged cells have Kumagai and Oba's correction, and vertical levels that of Gake et al., both in our own code, with the film's dielectric constants from perturbation theory in r²SCAN, at Γ in one to three of its cells.", "known_error": "In our tests, mostly on vacancies, H and main-group guests in oxides and nitrides, a site's thermodynamic level in HSE06 moved by 0.05 eV in VASP at the same structures (root mean square), by 0.2 in a cell four times as large, and by 0.2 with 60% more starts, which moved a mean of six sites by 0.1. Most hardly moved, and a few by 1 eV or more. Those starts moved HSE06's vertical levels by 0.4 eV, and formation energies in both HSE06 and r²SCAN by 0.2, apart from two sites in Si₃N₄. Where we compared them, HSE06's gaps of such cells lay from about 1.5 eV under measured ones (SiO₂ and AlN) to about 1 over (Nb₂O₅), so whether a level near an edge is in a real film's gap isn't settled.", "check_against_measurements": "In HSE06, eleven vertical levels in amorphous oxides were 0.9 eV from measured absorption, photoemission and detrapping energies (root mean square), which misses our bar of 0.6, though an absorption also has the attraction that these leave out. The error in a change was 1.2 eV, against 2.1 for predicting none. HSE06's thermodynamic levels in two silicate glasses failed against redox potentials in melts: under 80% of pairs were in order, and changes were worse than predicting none. A melt compensates each charge and these cells don't, and the errors follow the defect's charge, by about 1 eV for each unit.", "warnings": ["Some of these results are doubtful; see the notes after them."], "definitions": "A level is the Fermi level at which two relaxed charges are equal in energy, whatever barrier lies between them. A vertical level keeps the atoms of its first charge, and has no attraction between electron and hole. Each method's edges are its own highest filled and lowest empty levels of the same cell with nothing added. They can be tail states, and they and the film's own traps can lie on the miscoordinated atoms that a fast quench leaves. U is the level at which a charge gains an electron less that at which it loses one. It is given only at sites where every carrier is on or beside the defect, and the spin on the Na changes in both steps with no bond between anions made or broken, so its mean needn't be the difference of the mean levels. A carrier counts as spread if under about half of it lies in a sphere of 15 atoms' volume. So small a cell can't hold a shallow, hydrogen-like state. A state with no unpaired electron is spin-restricted. Each method has its own state of each charge, which is the lowest that it found, except that one with a spread carrier has to be 0.7 eV lower to count, and one with a carrier trapped elsewhere 0.5 eV. Charges that weren't tried can be lower, as the film itself can trap further carriers. A bond is any contact within 0.45 Å of the covalent radii's sum that no third atom bridges at over 80°. Formation energies have the Fermi level at the method's own valence edge, and exchange atoms with bcc Na. They leave out what the glass itself gained, where undoing the defect shows a gain. If the Na held all the change, its formal valence would be the charge. An atom's spin or share is that in its Voronoi cell.", "charges_tried": ["+1", "0"], "site": "5 of 6", "place_angstrom": [4.43, 8.82, 0.18], "the_host_cells_atoms_by_number_of_bonds_in_r2scan": {"O": {"2": 72}, "Si": {"4": 36}}, "structure_before_relaxing_made_from_the_r2scan_host": {"lattice_angstrom": [[11.877, -0.06, -0.297], [-0.068, 11.385, -0.465], [-0.317, -0.476, 11.243]], "positions_angstrom": {"O1": [5.76, 6.25, 10.24], "O2": [6.48, -0.36, 7.38], "O3": [9.84, 4.15, 0.96], "O4": [4.8, 6.81, 7.69], "O5": [5.25, 3.54, -0.12], "O6": [11.4, 9.49, 7.95], "O7": [1.22, 1.02, 10.57], "O8": [0.94, 4.47, 8.99], "O9": [3.06, 2.71, 9.34], "O10": [4.76, 6.53, 3.7], "O11": [6.75, 5.13, 1.15], "O12": [8.39, 1.08, 6.36], "O13": [3.46, 5.29, 9.33], "O14": [11.2, 0.19, 5.59], "O15": [4.84, 10.05, 8.8], "O16": [8.43, 9.53, -0.23], "O17": [0.31, 7.93, 6.27], "O18": [10.52, 5.15, 7.31], "O19": [1.69, 4.62, 3.09], "O20": [1.73, 10.85, 5.32], "O21": [11.64, 9.66, 3.37], "O22": [7.74, 4.56, 10.16], "O23": [7.79, 10.16, 4.8], "O24": [3.38, 1.71, 6.04], "O25": [1.14, 8.69, 1.66], "O26": [3.09, -0.08, 7.99], "O27": [7.16, 10.96, 9.42], "O28": [11.54, 10.78, 1.01], "O29": [11.13, 3.67, 3.34], "O30": [5.88, 9.14, 3.41], "O31": [1.48, 3.14, 5.09], "O32": [8.21, 7.13, 0.59], "O33": [2.55, 6.49, 1.58], "O34": [5.38, 1.32, 9.15], "O35": [4.0, 4.14, 4.92], "O36": [0.9, 0.68, 3.74], "O37": [10.39, 8.42, 1.27], "O38": [9.08, 2.22, 2.79], "O39": [0.43, 2.06, 1.6], "O40": [10.5, 5.2, 9.89], "O41": [5.85, 4.47, 8.34], "O42": [8.43, 3.48, 5.41], "O43": [0.14, 6.98, 8.76], "O44": [8.76, 6.06, 5.4], "O45": [2.18, 11.55, 1.0], "O46": [9.72, 10.61, 9.69], "O47": [0.37, 5.49, 5.24], "O48": [2.37, 10.06, 9.78], "O49": [11.27, 2.87, 10.47], "O50": [2.61, 6.65, 6.09], "O51": [4.87, 4.12, 2.52], "O52": [2.78, 4.05, 7.15], "O53": [8.74, 4.79, 3.16], "O54": [9.83, 7.63, 7.18], "O55": [2.08, 3.88, 0.6], "O56": [8.58, 0.67, 0.89], "O57": [3.46, 8.61, 2.96], "O58": [8.94, 10.24, 7.17], "O59": [8.21, 9.15, 2.38], "O60": [2.93, 8.65, 7.65], "O61": [7.23, 0.16, 3.11], "O62": [4.5, 8.36, 5.51], "O63": [6.49, 4.88, 4.53], "O64": [12.04, 5.45, 0.88], "O65": [10.86, 0.6, 8.24], "O66": [10.53, 2.55, 6.63], "O67": [8.22, 3.13, 7.99], "O68": [8.02, 5.79, 7.86], "O69": [1.38, 7.4, 3.87], "O70": [1.12, 1.52, 7.31], "O71": [4.06, 1.26, -0.15], "O72": [6.72, 2.42, 1.75], "Si73": [2.38, 0.64, 6.76], "Si74": [1.17, 6.89, 5.38], "Si75": [8.08, 4.83, 4.62], "Si76": [5.0, 4.93, 3.92], "Si77": [8.91, 2.57, 6.63], "Si78": [0.38, 11.02, 4.43], "Si79": [1.68, 5.13, 1.58], "Si80": [2.34, -0.01, 11.17], "Si81": [4.96, 5.73, 8.9], "Si82": [11.41, 1.22, 6.86], "Si83": [0.97, 2.71, 0.21], "Si84": [2.16, 7.78, 2.51], "Si85": [0.64, 4.23, 4.26], "Si86": [2.52, 4.12, 8.73], "Si87": [3.27, 9.99, 8.44], "Si88": [7.87, 1.35, 2.16], "Si89": [11.62, 9.34, 1.76], "Si90": [11.41, 7.98, 7.39], "Si91": [5.91, 3.77, 1.33], "Si92": [10.19, 10.55, 8.15], "Si93": [8.62, 11.03, -0.79], "Si94": [7.47, 4.44, 8.57], "Si95": [5.99, -0.18, 8.91], "Si96": [4.7, 8.15, 3.91], "Si97": [9.28, 6.15, 6.92], "Si98": [3.75, 7.59, 6.74], "Si99": [-0.37, 5.43, 8.9], "Si100": [9.73, 3.69, 2.53], "Si101": [0.83, 0.6, 2.14], "Si102": [4.27, 1.99, 10.14], "Si103": [7.25, 6.03, -0.09], "Si104": [7.87, 10.96, 6.2], "Si105": [8.8, 8.56, 1.0], "Si106": [10.65, 4.21, 11.17], "Si107": [7.23, 10.04, 3.3], "Si108": [2.95, 3.27, 5.77], "Na109": [4.43, 8.82, 0.18]}}, "gap_in_hse06_ev": 7.45, "gap_in_r2scan_ev": 6.3, "levels": [{"charges": "+1/0", "above_valence_edge_in_hse06_ev": 7.02, "below_conduction_edge_in_hse06_ev": 0.43, "above_valence_edge_in_r2scan_ev": 6.05}], "vertical_levels": [{"from_charge": "0", "to_charge": "+1", "above_valence_edge_in_hse06_ev": 5.9, "below_conduction_edge_in_hse06_ev": 1.55}], "states_in_hse06": [{"charge": "+1", "unpaired_electrons": 0, "lowest_of_the_charges_tried_at_fermi_levels": "below 7.02 eV", "formation_energy_in_r2scan_ev": -5.04, "correction_included_in_hse06_ev": 0.55, "bonds_of_the_added_Na": "O at 2.36, O at 2.38, O at 2.43 Å", "other_minima": [{"uncorrected_energy_over_this_in_hse06_ev": 0.23, "unpaired_electrons": 0}], "unpaired_electrons_tried_in_either_method": [0], "starts": {"HSE06": 2, "r²SCAN": 8}, "largest_force_ev_per_angstrom": 0.031, "relaxed_positions_of_atoms_that_moved_over_0.15_angstrom": {"Na109": [1.74, 8.45, -0.7]}}, {"charge": "0", "unpaired_electrons": 1, "carriers": "on or beside the defect", "lowest_of_the_charges_tried_at_fermi_levels": "above 7.02 eV", "formation_energy_in_r2scan_ev": 1.01, "bonds_of_the_added_Na": "O at 2.56, O at 2.57 Å", "atoms_with_most_spin": [{"atom": "Na109", "spin": 0.4}], "unpaired_electrons_tried_in_either_method": [1], "starts": {"HSE06": 1, "r²SCAN": 21}, "largest_force_ev_per_angstrom": 0.012, "relaxed_positions_of_atoms_that_moved_over_0.15_angstrom": {"Na109": [5.46, 9.14, -0.29]}}], "notes_on_the_results": {"warnings": ["HSE06 often shares a hole between two O in silica, as at five of our six sites of Al there, where spin resonance finds it on one."]}}